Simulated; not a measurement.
{"formula": "ZrPdAu2", "space_group": "Pmmn", "property": "relaxed structure and formation energy", "method": {"name": "r²SCAN", "program": "our DFT code", "known_error": "On alloys and other crystals with few anions or none in our tests, it missed measured formation enthalpies by 0.05 eV per atom and volumes by 1.5% on average. Its competing phases and elements may have used any of our builds. Put on one zero, their energies agreed within 0.13 meV per atom in nine of ten, but about one magnetic run in fifty ended in another state."}, "notes": ["A learned potential took the relaxation's first steps, and DFT finished it. No distortion of lower symmetry was looked for, except any that an order of spins or orbitals brings, so the crystal may be unstable against one.", "The values with spin–orbit coupling rest on a further run, with no atom moved. All the others leave it out. In our tests on six compounds, our DFT code and VASP differed by 0.01 eV per atom on average in the coupling's effect on the formation energy.", "The hull is built from a list of measured and predicted phases of these elements, in the same method. Most of those were relaxed by a learned potential and then loosely by DFT, which in a few left the potential's cell as it was.", "In our tests the cohesive energies of 22 transition metals missed by 0.4 eV per atom on average, and a compound carries its elements' errors in proportion.", "The states at the Fermi level are averaged over about 0.1 eV.", "The formation energy is relative to ω-Zr (lower in r²SCAN than its usual form), fcc Pd (ferromagnetic in r²SCAN, unlike the real metal; the moments lower that metal by about 10 meV per Pd atom) and fcc Au.", "Our list of phases has no other structure of this formula, so none was compared."], "structure": {"origin_choice": 2, "cell": {"a": 4.838, "b": 5.743, "c": 5.036}, "sites": [["Zr", "2a", 0.25, 0.25, 0.1484], ["Pd", "2b", 0.25, 0.75, 0.1525], ["Au", "4e", 0.25, 0.5037, 0.6592]], "relaxed_in": "r²SCAN", "before_relaxation": {"source": "a calculated one from the Open Quantum Materials Database", "space_group": "Pmmn", "origin_choice": 2, "cell": {"a": 4.863, "b": 5.813, "c": 5.077}, "sites": [["Zr", "2a", 0.25, 0.25, 0.1481], ["Pd", "2b", 0.25, 0.75, 0.1532], ["Au", "4e", 0.25, 0.5036, 0.6597]]}}, "values": {"formation_energy_eV_per_atom": -0.665, "energy_above_hull_meV_per_atom": 0, "cohesive_energy_eV_per_atom": 4.82, "band_gap_eV": 0.0, "states_at_fermi_level_per_eV_per_atom": 0.43, "unenhanced_sommerfeld_coefficient_mJ_per_K2_per_mol_of_atoms": 1.02, "density_g_per_cm3": 14.04, "volume_Å3_per_atom": 17.49, "magnetic_order": "none", "formation_energy_with_spin_orbit_eV_per_atom": -0.686, "band_gap_with_spin_orbit_eV": 0.0, "states_at_fermi_level_with_spin_orbit_per_eV_per_atom": 0.45, "dimensions_of_bonding": 3, "is_polar": false, "nearest_neighbours_Å": {"Au–Au": 2.83, "Zr–Pd": 2.85}, "neighbours": {"Zr": "4 Pd (2 at 2.85 and 2 at 2.87 Å) and 8 Au (2 at 2.86 and 6 at 2.96 Å) [anticuboctahedron]", "Pd": "4 Zr (2 at 2.85 and 2 at 2.87 Å) and 8 Au (2 at 2.86, 2 at 2.92 and 4 at 2.98 Å) [anticuboctahedron]", "Au": "4 Au (1 at 2.83, 2 at 2.90 and 1 at 2.91 Å), 4 Pd (1 at 2.86, 1 at 2.92 and 2 at 2.98 Å) and 4 Zr (1 at 2.86 and 3 at 2.96 Å) [anticuboctahedron]"}, "lowest_mixture_of_other_formulas": [{"formula": "ZrAu3", "space_group": "Pmmn", "share_of_atoms": 0.667, "formation_energy_eV_per_atom": -0.548, "structure_is_from": "the Materials Project"}, {"formula": "ZrPd3", "space_group": "P6_3/mmc", "share_of_atoms": 0.333, "formation_energy_eV_per_atom": -0.847, "structure_is_from": "the Materials Project"}], "energy_above_that_mixture_meV_per_atom": -17}, "notes_on_the_results": {"notes": ["The relaxed crystal is itself among the listed phases, one from OQMD.", "No lower state came from starting with parallel or opposed spins."]}, "run_times": {"relaxation_and_ground_state": ["The learned potential PET-MAD, first guess at the structure, which DFT may not use (8 atoms): 19 s on 4 vCPUs (AMD EPYC).", "Our DFT code, r²SCAN single point, 9 runs (8 atoms): from 10 s (240 k-points, light settings) to 27 s (240 k-points, spin-polarised, light settings) on 4 vCPUs (AMD EPYC), summing to 2.5 min.", "Our DFT code, r²SCAN single point, 4 runs (16 atoms, spin-polarised, light settings): from 12 s to 18 s (both of those: 120 k-points) on 16 vCPUs (AMD EPYC), summing to 58 s.", "Our DFT code, r²SCAN relaxation, 2 runs (8 atoms): 9 s (256 k-points, 7 steps) and 15 s (588 k-points, 4 steps) on 16 vCPUs (AMD EPYC).", "Our DFT code, r²SCAN single point with band energies (8 atoms, 300 k-points, bands at 270 k-points): 11 s on 16 vCPUs (AMD EPYC).", "Our DFT code, r²SCAN single point with density of states (8 atoms, 180 k-points, 1,440-point k-mesh for the density of states): 10 s on 16 vCPUs (AMD EPYC).", "Our DFT code, r²SCAN+SOC single point with density of states (8 atoms, 180 k-points, 1,440-point k-mesh for the density of states): 37 s on 16 vCPUs (AMD EPYC).", "Together these used 48 vCPU-minutes."]}}